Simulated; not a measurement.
{"formula": "Ba2TaNbO6", "space_group": "Fm-3m", "property": "plasma frequency and Fermi velocity", "method": {"name": "r²SCAN", "program": "The DFT code and BoltzTraP2 26.3.1", "known_error": "In our tests on 28 metals, its plasma frequencies missed the measured ones by 13% in the median and were mostly too high, most of all in the magnets Fe and FeSn, at 1.7 and 2.6 times the measured."}, "notes": ["BoltzTraP2 interpolated the bands from 84 irreducible k-points. The sums over the Fermi surface are at 300 K, without spin–orbit coupling, averaged over magnetic domains. The plasma frequency is Drude's, unscreened. All electrons are taken to have one mean free path λ, which isn't calculated. Correlations that make electrons heavier are left out.", "These are the figures of the magnetic order that is given, and can change much with that order.", "The remaining notes are on the crystal's structure and ground state.", "Without a U, r²SCAN can turn an insulating oxide or halide with moments into a metal.", "r²SCAN can give a metal moments that are too large, or that the real one lacks, and can choose the wrong order."], "caution": "The crystal's structure or ground state is in some doubt; see the notes after the results.", "structure": {"cell": {"a": 8.198}, "sites": [["Ba", "8c", 0.25, 0.25, 0.25], ["Ta", "4a", 0, 0, 0], ["Nb", "4b", 0.5, 0.5, 0.5], ["O", "24e", 0.2474, 0, 0]], "relaxed_in": "r²SCAN", "starting_structure": "a calculated one from the Alexandria database"}, "values": {"plasma_frequency_eV": 4.2, "rms_fermi_velocity_1e5_m_per_s": 5.66, "resistivity_times_mean_free_path_1e-16_ohm_m2": 16.3}, "ground_state": {"method": "r²SCAN", "program": "dft", "energy_above_hull_meV_per_atom": 18, "magnetic_order": "antiferromagnetic", "kind_of_order_is_decided_in_this_method": false}, "notes_on_the_results": {"notes": ["On their own k-mesh, these sums have 0.29 states per eV and atom at the Fermi level.", "The remaining notes are on the crystal's structure and ground state.", "The magnetic order is undecided, since the lowest states are too close to rank with confidence."]}, "run_times": {"this_property": ["r²SCAN single point with band energies, 3 runs (20 atoms, 432 k-points, spin-polarised): from 23 s (bands at 39 k-points) to 83 s (bands at 320 k-points) on 16 vCPUs (AMD EPYC), summing to 2.2 min.", "BoltzTraP2, band interpolation and Boltzmann transport, 2 runs (20 atoms, 12 bands): 5 s (39 irreducible k-points) and 6 s (84 irreducible k-points) on 4 vCPUs (AMD EPYC).", "Together these used 37 vCPU-minutes."]}}